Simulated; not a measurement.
{"formula": "Mo2RhB2", "space_group": "Immm", "property": "plasma frequency and Fermi velocity", "method": {"name": "r²SCAN", "program": "The DFT code and BoltzTraP2 26.3.1", "known_error": "In our tests on 28 metals, its plasma frequencies missed the measured ones by 13% in the median and were mostly too high, most of all in the magnets Fe and FeSn, at 1.7 and 2.6 times the measured."}, "notes": ["BoltzTraP2 interpolated the bands from 1718 irreducible k-points. The sums over the Fermi surface are at 300 K, without spin–orbit coupling. The plasma frequency is Drude's, unscreened. All electrons are taken to have one mean free path λ, which isn't calculated. Correlations that make electrons heavier are left out."], "values": {"plasma_frequency_eV": 4.28, "rms_fermi_velocity_1e5_m_per_s": 4.46, "resistivity_times_mean_free_path_1e-16_ohm_m2": 12.6, "lowest_plasma_frequency_eV": 3.55, "highest_plasma_frequency_eV": 5.1, "resistivity_times_mean_free_path_along_best_axis_1e-16_ohm_m2": 9.21, "resistivity_times_mean_free_path_along_worst_axis_1e-16_ohm_m2": 18.1}, "structure": {"cell": {"a": 3.207, "b": 4.738, "c": 7.311}, "sites": [["Mo", "4i", 0, 0, 0.3054], ["Rh", "2b", 0, 0.5, 0.5], ["B", "4g", 0, 0.3115, 0]], "relaxed_in": "r²SCAN", "starting_structure": "a calculated one from the Alexandria database"}, "ground_state": {"method": "r²SCAN", "program": "dft", "energy_above_hull_meV_per_atom": 32, "magnetic_order": "none"}, "notes_on_the_results": {"notes": ["The plasma frequency is 5.10 eV along b, 4.03 along a and 3.55 along c, with a root mean square of 4.28. On their own k-mesh, these sums have 0.39 states per eV and atom at the Fermi level.", "The resistivity times λ is 9.21 × 10⁻¹⁶ Ω m² along b, 13.4 along a and 18.1 along c, with a harmonic mean of 12.6."]}, "run_times": {"this_property": ["r²SCAN single point with band energies, 4 runs (5 atoms, 864 k-points): from 8 s to 13 s (both of those: bands at 320 k-points) on 4 vCPUs (AMD EPYC), summing to 43 s.", "r²SCAN single point with band energies (5 atoms, 864 k-points, bands at 1,718 k-points): 11 s on 16 vCPUs (AMD EPYC).", "BoltzTraP2, band interpolation and Boltzmann transport, 3 runs (5 atoms, 3 bands): from 6 s (244 irreducible k-points) to 14 s (1,718 irreducible k-points) on 4 vCPUs (AMD EPYC), summing to 27 s.", "Together these used 7.6 vCPU-minutes."]}}